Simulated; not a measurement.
{"formula": "AsS2", "space_group": "C2/m", "property": "infrared spectrum", "method": {"name": "r²SCAN+rVV10, from the harmonic vibrations at Γ and the Born charges, with the response to a field in r²SCAN", "program": "dft", "known_error": "In our tests of r²SCAN on 200 measured infrared and Raman lines of 41 crystals, half of the frequencies were within 1.6% and nine in ten within 7%, soft ones worst, but no intensity was compared with a measurement."}, "notes": ["By symmetry, the optical modes are 12Ag + 6Bg, seen in Raman spectra alone; and 5Au + 10Bu, seen in infrared spectra alone.", "Only a few kinds of bond are examined in naming a mode's motion, so it may also stretch others.", "The lines are at their harmonic, transverse frequencies, and a negative one is imaginary. Stability away from Γ wasn't calculated. Intensities are areas, averaged over directions and for a mole of the formula as it's written. A relative one has the largest as 100, and is null where symmetry forbids the line. Brackets give the direction of the field that is absorbed. Only the main shares of the kinetic energy are given.", "The remaining notes are on the crystal's structure and ground state.", "The gap in r²SCAN+rVV10 is typically 20 to 30% too narrow, by our tests."], "caution": "Some of these results are doubtful; see the notes after them.", "values": {"infrared_active_lines": 15, "strongest_line_cm-1": null, "as_calculated_for_the_unstable_structure": {"strongest_line_cm-1": null, "its_intensity_km_per_mol": null, "total_intensity_km_per_mol": 2293, "highest_polar_longitudinal_frequency_cm-1": 400, "lines": [{"frequency_cm-1": -120, "symmetry": "Au (∥ b)", "relative_intensity": 100, "raman_active": false, "kinetic_energy": "S 55%, As 45%"}, {"frequency_cm-1": -102, "symmetry": "Au (∥ b)", "relative_intensity": 12, "raman_active": false, "kinetic_energy": "As 59%, S 41%"}, {"frequency_cm-1": -39, "symmetry": "Bg", "relative_intensity": null, "raman_active": true, "kinetic_energy": "As 89%"}, {"frequency_cm-1": -24, "symmetry": "Bg", "relative_intensity": null, "raman_active": true, "kinetic_energy": "As 95%"}, {"frequency_cm-1": 32, "symmetry": "Bu (⊥ b)", "relative_intensity": 0, "raman_active": false, "kinetic_energy": "As 54%, S 46%"}, {"frequency_cm-1": 37, "symmetry": "Au (∥ b)", "relative_intensity": 0, "raman_active": false, "kinetic_energy": "S 59%, As 41%"}, {"frequency_cm-1": 69, "symmetry": "Bu (⊥ b)", "relative_intensity": 0, "raman_active": false, "kinetic_energy": "As 55%, S 45%"}, {"frequency_cm-1": 85, "symmetry": "Ag", "relative_intensity": null, "raman_active": true, "kinetic_energy": "As 68%, S 32%"}, {"frequency_cm-1": 98, "symmetry": "Ag", "relative_intensity": null, "raman_active": true, "kinetic_energy": "As 75%, S 25%"}, {"frequency_cm-1": 124, "symmetry": "Bg", "relative_intensity": null, "raman_active": true, "kinetic_energy": "S 90%"}, {"frequency_cm-1": 138, "symmetry": "Bg", "relative_intensity": null, "raman_active": true, "kinetic_energy": "S 96%"}, {"frequency_cm-1": 156, "symmetry": "Bu (⊥ b)", "relative_intensity": 1, "raman_active": false, "kinetic_energy": "S 81%, As 19%"}, {"frequency_cm-1": 161, "symmetry": "Bu (⊥ b)", "relative_intensity": 0, "raman_active": false, "kinetic_energy": "S 76%, As 24%"}, {"frequency_cm-1": 182, "symmetry": "Ag", "relative_intensity": null, "raman_active": true, "kinetic_energy": "As 75%, S 25%"}, {"frequency_cm-1": 193, "symmetry": "Au (∥ b)", "relative_intensity": 0, "raman_active": false, "kinetic_energy": "S 100%"}, {"frequency_cm-1": 193, "symmetry": "Ag", "relative_intensity": null, "raman_active": true, "kinetic_energy": "As 71%, S 29%"}, {"frequency_cm-1": 199, "symmetry": "Au (∥ b)", "relative_intensity": 0, "raman_active": false, "kinetic_energy": "S 100%"}, {"frequency_cm-1": 200, "symmetry": "Bu (⊥ b)", "relative_intensity": 23, "raman_active": false, "kinetic_energy": "S 73%, As 27%"}, {"frequency_cm-1": 215, "symmetry": "Bu (⊥ b)", "relative_intensity": 10, "raman_active": false, "kinetic_energy": "S 75%, As 25%"}, {"frequency_cm-1": 239, "symmetry": "Ag", "relative_intensity": null, "raman_active": true, "kinetic_energy": "S 69%, As 31%"}, {"frequency_cm-1": 245, "symmetry": "Ag", "relative_intensity": null, "raman_active": true, "kinetic_energy": "S 64%, As 36%"}, {"frequency_cm-1": 247, "symmetry": "Bu (⊥ b)", "relative_intensity": 1, "raman_active": false, "kinetic_energy": "S 89%"}, {"frequency_cm-1": 249, "symmetry": "Bu (⊥ b)", "relative_intensity": 12, "raman_active": false, "kinetic_energy": "S 87%"}, {"frequency_cm-1": 251, "symmetry": "Bg", "relative_intensity": null, "raman_active": true, "kinetic_energy": "S 99%"}, {"frequency_cm-1": 256, "symmetry": "Bg", "relative_intensity": null, "raman_active": true, "kinetic_energy": "S 99%"}, {"frequency_cm-1": 288, "symmetry": "Ag", "relative_intensity": null, "raman_active": true, "kinetic_energy": "S 97%"}, {"frequency_cm-1": 292, "symmetry": "Ag", "relative_intensity": null, "raman_active": true, "kinetic_energy": "S 94%"}, {"frequency_cm-1": 379, "symmetry": "Ag", "relative_intensity": null, "raman_active": true, "kinetic_energy": "S 82%, As 18%"}, {"frequency_cm-1": 387, "symmetry": "Bu (⊥ b)", "relative_intensity": 1, "raman_active": false, "kinetic_energy": "S 68%, As 32%"}, {"frequency_cm-1": 387, "symmetry": "Ag", "relative_intensity": null, "raman_active": true, "kinetic_energy": "S 83%, As 17%"}, {"frequency_cm-1": 396, "symmetry": "Bu (⊥ b)", "relative_intensity": 2, "raman_active": false, "kinetic_energy": "S 69%, As 31%"}, {"frequency_cm-1": 480, "symmetry": "Ag", "relative_intensity": null, "raman_active": true, "kinetic_energy": "S 100%", "motion": "stretches S–S"}, {"frequency_cm-1": 486, "symmetry": "Ag", "relative_intensity": null, "raman_active": true, "kinetic_energy": "S 100%", "motion": "stretches S–S"}]}}, "structure": {"cell": {"a": 14.67, "b": 3.686, "c": 11.421, "beta": 123.25}, "sites": [["As", "4i", 0.1286, 0, 0.4382], ["As", "4i", 0.1812, 0, 0.0598], ["S", "4i", 0.1718, 0, 0.8567], ["S", "4i", 0.2917, 0, 0.643], ["S", "4i", 0.4161, 0, 0.4415], ["S", "4i", 0.4691, 0, 0.0624]], "relaxed_in": "r²SCAN+rVV10", "starting_structure": "a guess, made by putting other elements into another crystal's structure, and relaxing or resizing it with learned potentials"}, "ground_state": {"method": "r²SCAN+rVV10", "program": "dft", "energy_above_hull_meV_per_atom": 59, "magnetic_order": "none"}, "notes_on_the_results": {"notes": ["The mode at 120i cm⁻¹ would give the strongest line if its frequency were real. No line or strength counts as a value, since the structure is unstable.", "The Born charges, as means over directions and each element's atoms, are 4.38 for As and −2.19 for S. A line's dipole needn't follow from the mean Born charges, since their principal values run from 0.96 to 7.55 for As and from −3.87 to 0.12 for S.", "An imaginary frequency means that in r²SCAN+rVV10 the crystal would distort along that vibration. Moving the atoms along the vibration at 120i cm⁻¹ would lower the space group to C2.", "The remaining notes are on the crystal's structure and ground state.", "Another structure of this formula, one from OQMD in space group C2, lies 44 meV per atom below the crystal.", "Another structure of this formula, one from the Materials Project in space group P2_1, whose strongest bonds, judged by their lengths, form chains, lies 41 meV per atom below the crystal."]}, "run_times": {"this_property": ["r²SCAN+rVV10 finite-difference Γ-point phonons with their ground state (12 atoms, 108 k-points): 99 s on 16 vCPUs (AMD EPYC).", "r²SCAN DFPT permittivity and Born charges with their ground state (12 atoms, 108 k-points, further k-points of its own for the field's response): 76 s on 16 vCPUs (AMD EPYC).", "Together these used 47 vCPU-minutes."]}}